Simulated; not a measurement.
{"formula": "NaH3Se2O6", "space_group": "P2_1/c", "property": "relaxed structure and ground state", "method": {"name": "PBE", "program": "dft", "in_general": "The crystal is relaxed with density functional theory in a plane-wave PAW code, using PBE, a GGA functional, with spin. DFT starts from a learned potential's guess (PET-MAD or PET-OMat) where that lies near the starting structure, and from the starting structure too where the guess goes far. A few collinear magnetic orders are tried wherever a moment survives, and the relaxation keeps the starting symmetry unless such an order lowers it. All this is at 0 K, for perfectly ordered crystals, without zero-point energy, spin–orbit coupling, a Hubbard U or long-range dispersion forces.", "caveats": ["In the real crystal, each H lies in one of two places at random. Here a third of them lie midway between those places, and the rest in one of them."]}, "values": {"volume_Å3_per_atom": 13.13, "density_g_per_cm3": 2.95, "formation_energy_eV_per_atom": -1.035, "band_gap_eV": 4.29, "least_direct_gap_eV": 4.41, "magnetic_order": "none"}, "structure": {"cell": {"a": 5.89, "b": 5.153, "c": 11.725, "beta": 117.67}, "sites": [["Na", "2a", 0, 0, 0], ["H", "2b", 0.5, 0, 0], ["H", "4e", 0.277, 0.0448, 0.6639], ["Se", "4e", 0.3324, 0.6362, 0.8322], ["O", "4e", 0.1583, 0.7055, 0.193], ["O", "4e", 0.3346, 0.6642, 0.4514], ["O", "4e", 0.3436, 0.2091, 0.6398]], "relaxed_in": "PBE", "starting_structure": "a calculated one from the Materials Cloud three-dimensional crystals database, as copied in the data set Massive Atomic Diversity", "before_relaxation": {"space_group": "P2_1/c", "cell": {"a": 5.742, "b": 4.739, "c": 11.572, "beta": 118.09}, "sites": [["Na", "2a", 0, 0, 0], ["H", "2b", 0.5, 0, 0], ["H", "4e", 0.2693, 0.029, 0.672], ["Se", "4e", 0.331, 0.6072, 0.8315], ["O", "4e", 0.1386, 0.7033, 0.1956], ["O", "4e", 0.3416, 0.6914, 0.4582], ["O", "4e", 0.3522, 0.2077, 0.6484]]}}, "notes_on_the_results": {"notes": ["Relaxed NaH₃Se₂O₆: space group P2_1/c, 24 atoms in the primitive cell, 13.13 Å³ per atom, 2.95 g/cm³", "Neighbours: Na has 6 O (4 at 2.44 and 2 at 2.52 Å) [NaO₆ octahedron, angles 82 to 98°]. H1 has 2 O at 1.21 Å (180° apart). H2 has 1 O at 1.03 Å, and faces 1 O at 1.58 Å (O–H···O 176°). Se has 3 O (1 at 1.68, 1 at 1.73 and 1 at 1.82 Å) [SeO₃ trigonal pyramid]. O1 has 1 H at 1.58 Å on another atom, 1 Se at 1.68 Å and 1 Na at 2.52 Å. O2 has 1 H at 1.21 Å, 1 Se at 1.73 Å and 1 Na at 2.44 Å. O3 has 1 H at 1.03 Å, 1 Se at 1.82 Å and 1 Na at 2.44 Å.", "Formation energy: −1.035 eV per atom, from bcc Na (space group Im-3m), H₂ molecules, trigonal Se (space group P3_121) and O₂ molecules.", "Magnetism: no moments survive from a start with parallel spins.", "Band gap (PBE): 4.29 eV, indirect, from Γ to a point near k = (0.5, 0.23, 0). The least direct gap is 4.41 eV, at a point near k = (0.5, 0.25, 0). Here k is in the reciprocal axes of the conventional cell."]}, "run_times": {"this_calculation": ["The learned potential PET-MAD, first guess at the structure, which DFT may not use (24 atoms): 14 s on 4 vCPUs (AMD EPYC).", "PBE single point (24 atoms, 36 k-points, spin-polarised): 13 s on 4 vCPUs (AMD EPYC).", "PBE single point (24 atoms, 147 k-points): 5 s on 16 vCPUs (AMD EPYC).", "PBE relaxation, 2 runs (24 atoms, 36 k-points): 7 s (11 steps) and 13 s (2 steps) on 16 vCPUs.", "PBE single point with band energies (24 atoms, 36 k-points, bands at 73 k-points): 6 s on 16 vCPUs (AMD EPYC).", "PBE single point with band energies (24 atoms, 36 k-points, bands at 35 k-points): 11 s on 4 vCPUs (AMD EPYC).", "Together these used 11 vCPU-minutes."]}}